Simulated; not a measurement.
{"formula": "ZnGa3", "space_group": "Cmmm", "property": "relaxed structure and formation energy", "method": {"name": "r²SCAN", "program": "dft", "known_error": "On alloys and other crystals with few anions or none in our tests, it missed measured formation enthalpies by 0.05 eV per atom and volumes by 1.5% on average. Its competing phases and elements may have used any of our builds. Put on one zero, their energies agreed within 0.13 meV per atom in nine of ten, but about one magnetic run in fifty ended in another state."}, "notes": ["A learned potential took the relaxation's first steps, and DFT finished it. No distortion of lower symmetry was looked for, except any that an order of spins or orbitals brings, so the crystal may be unstable against one.", "The hull is built from a list of measured and predicted phases of these elements, in the same method. Most of those were relaxed by a learned potential and then loosely by DFT, which in a few left the potential's cell as it was.", "The states at the Fermi level are averaged over about 0.1 eV.", "A label such as Ga1 counts that element's sites, in the structure's order.", "The formation energy is relative to hcp Zn and α-Ga."], "caution": "Some of these results are doubtful; see the notes after them.", "structure": {"cell": {"a": 5.777, "b": 8.143, "c": 2.867}, "sites": [["Zn", "2a", 0, 0, 0], ["Ga", "2b", 0.5, 0, 0], ["Ga", "4f", 0.25, 0.25, 0.5]], "relaxed_in": "r²SCAN", "before_relaxation": {"source": "a calculated one from the Alexandria database", "space_group": "Cmmm", "cell": {"a": 5.945, "b": 8.255, "c": 2.912}, "sites": [["Zn", "2a", 0, 0, 0], ["Ga", "2b", 0.5, 0, 0], ["Ga", "4f", 0.25, 0.25, 0.5]]}}, "values": {"formation_energy_eV_per_atom": 0.129, "energy_above_hull_meV_per_atom": 129, "cohesive_energy_eV_per_atom": 2.37, "band_gap_eV": 0.0, "states_at_fermi_level_per_eV_per_atom": 0.31, "unenhanced_sommerfeld_coefficient_mJ_per_K2_per_mol_of_atoms": 0.73, "density_g_per_cm3": 6.76, "volume_Å3_per_atom": 16.86, "magnetic_order": "none", "dimensions_of_bonding": 3, "is_polar": false, "nearest_neighbours_Å": {"Ga–Ga": 2.87, "Zn–Zn": 2.87}, "neighbours": {"Zn": "2 Zn at 2.87 Å and 10 Ga (8 at 2.88 and 2 at 2.89 Å) [cuboctahedron]", "Ga1": "10 Ga (2 at 2.87 and 8 at 2.88 Å) and 2 Zn at 2.89 Å [cuboctahedron]", "Ga2": "8 Ga (2 at 2.87, 4 at 2.88 and 2 at 2.89 Å) and 4 Zn at 2.88 Å [cuboctahedron]"}, "lowest_mixture_of_other_formulas": [{"formula": "Ga", "share_of_atoms": 0.75}, {"formula": "Zn", "share_of_atoms": 0.25}], "energy_above_that_mixture_meV_per_atom": 129}, "notes_on_the_results": {"notes": ["Another structure of this formula, one from the Materials Project in space group Pm-3m, is level with the crystal, and has nearly the same volume.", "No moments survive from a start with parallel spins."]}, "run_times": {"relaxation_and_ground_state": ["The learned potential PET-MAD, first guess at the structure, which DFT may not use (4 atoms): 8 s on 4 vCPUs (AMD EPYC).", "r²SCAN single point, 3 runs (4 atoms): from 5 s (432 k-points, light settings) to 8 s (432 k-points, spin-polarised, light settings) on 4 vCPUs (AMD EPYC), summing to 19 s.", "r²SCAN relaxation (4 atoms, 600 k-points, 7 steps): 15 s on 4 vCPUs (AMD EPYC).", "r²SCAN relaxation (4 atoms, 2,904 k-points, 15 steps): 31 s on 16 vCPUs (AMD EPYC).", "r²SCAN single point with band energies (4 atoms, 672 k-points, bands at 488 k-points): 15 s on 4 vCPUs (AMD EPYC).", "Together these used 12 vCPU-minutes."]}}